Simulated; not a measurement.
{"formula": "Ba3Au4Zn7", "space_group": "C2/m", "property": "electric field gradients and quadrupole couplings", "method": {"name": "r²SCAN", "program": "dft", "known_error": "These runs use's own PAW data, which differ from the ground state's."}, "notes": ["The gradients are for atoms at rest. Vzz is the tensor's principal value of largest size. A coupling is the size of eQVzz/h, for the isotope's tabulated quadrupole moment Q (Stone, IAEA, INDC(NDS)-0833, 2021). A site's number counts its element's sites in the structure's order.", "Spin–orbit coupling is left out, which can move the gradients at and beside Au. In our tests it moved some heavy elements' by next to nothing, and Bi's in Bi₂Se₃ by over half."], "caution": "Some of these results are doubtful; see the notes after them.", "structure": {"cell": {"a": 17.903, "b": 4.403, "c": 9.377, "beta": 119.21}, "sites": [["Ba", "2a", 0, 0, 0], ["Ba", "4i", 0.2832, 0, 0.2912], ["Au", "4i", 0.1111, 0, 0.8179], ["Au", "4i", 0.3676, 0, 0.7296], ["Zn", "2c", 0, 0, 0.5], ["Zn", "4i", 0.1056, 0, 0.3952], ["Zn", "4i", 0.3539, 0, 1.0073], ["Zn", "4i", 0.5017, 0, 0.6584]], "relaxed_in": "r²SCAN", "starting_structure": "a guess, made by putting other elements into a known structure and scaling its cell"}, "values": {"sites": {"Ba1": {"Vzz_1e21_V_per_m2": -4.82, "asymmetry": 0.52, "isotope": "137Ba", "quadrupole_coupling_size_MHz": 27.5, "highest_NQR_line_MHz": 14.4}, "Ba2": {"Vzz_1e21_V_per_m2": -4.99, "asymmetry": 0.9, "isotope": "137Ba", "quadrupole_coupling_size_MHz": 28.5, "highest_NQR_line_MHz": 16.1}, "Au1": {"Vzz_1e21_V_per_m2": 34.9, "asymmetry": 0.2, "Vzz_axis": "at 76° to its shortest bond (to Zn)", "isotope": "197Au", "quadrupole_coupling_size_MHz": 462, "highest_NQR_line_MHz": 232}, "Au2": {"Vzz_1e21_V_per_m2": 30.7, "asymmetry": 0.81, "Vzz_axis": "at 88° to its shortest bond (to Zn)", "isotope": "197Au", "quadrupole_coupling_size_MHz": 406, "highest_NQR_line_MHz": 224}, "Zn1": {"Vzz_1e21_V_per_m2": -1.28, "asymmetry": 0.35, "isotope": "67Zn", "quadrupole_coupling_size_MHz": 3.79, "highest_NQR_line_MHz": 1.11}, "Zn2": {"Vzz_1e21_V_per_m2": 8.54, "asymmetry": 0.02, "isotope": "67Zn", "quadrupole_coupling_size_MHz": 25.2, "highest_NQR_line_MHz": 7.55}, "Zn3": {"Vzz_1e21_V_per_m2": 8.68, "asymmetry": 0.25, "isotope": "67Zn", "quadrupole_coupling_size_MHz": 25.6, "highest_NQR_line_MHz": 7.59}, "Zn4": {"Vzz_1e21_V_per_m2": -2.18, "asymmetry": 0.53, "isotope": "67Zn", "quadrupole_coupling_size_MHz": 6.43, "highest_NQR_line_MHz": 1.84}}}, "ground_state": {"method": "r²SCAN", "program": "dft", "energy_above_hull_meV_per_atom": 63, "magnetic_order": "none"}, "notes_on_the_results": {"notes": ["By Löwdin's projections in the DFT code, Au1's d orbitals hold 9.74 electrons, and dxy + dx²−y² − (dxz + dyz)/2 − dz² is −0.01, with z along the axis of Vzz; Au2's d orbitals hold 9.73 electrons, and dxy + dx²−y² − (dxz + dyz)/2 − dz² is −0.01, with z along the axis of Vzz. These counts move charge from anions to cations, so they compare only between sites with like neighbours, and to about 0.03 electron. A positive imbalance makes Vzz more positive, but uneven p orbitals, which aren't counted, often outweigh it.", "The gradient at Au1 and Au2 is less sure than the known error says. Those of linear gold(I) were 11 to 38% too small, and those of square-planar gold(III) up to 1.9 mm/s off, most of all where the measured one is near zero.", "At Ba1, Ba2, Zn1, Zn2, Zn3 and Zn4, a coarser mesh of k-points may change the gradient by up to a quarter, or by 0.04 × 10²¹ V/m² where it is small.", "Where the asymmetry is near 1, Vzz's sign and axis say little.", "The remaining notes are on the crystal's structure and ground state.", "The crystal's relaxation moved far from the starting structure."]}, "run_times": {"this_property": ["r²SCAN single point with electric field gradients (14 atoms, 640 k-points): 40 s on 16 vCPUs (Intel Xeon).", "r²SCAN single point with electric field gradients on a coarser k-mesh as a check (14 atoms, 288 k-points): 78 s on 4 vCPUs (Intel Xeon).", "r²SCAN single point (14 atoms, 288 k-points): 28 s on 16 vCPUs (AMD EPYC).", "Together these used 23 vCPU-minutes."]}}